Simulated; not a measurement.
{"formula": "Zr2AuAl3", "space_group": "R-3m", "property": "magnetic moments under pressure", "method": {"name": "r²SCAN, from cells of slightly less and more volume with the shape and atoms relaxed, at 0 K", "program": "dft", "known_error": "In our tests of r²SCAN on three strongly magnetic metals, the net moment's fall with pressure was within 12% of the measured one in two of them, but three times too small in YFe₂, and in 29 crystals whose d ln m/d ln V was 1 or more, another meta-GGA found no magnetic order in half, and typically differed by a factor of two in the rest."}, "notes": ["The values leave out spin–orbit coupling."], "caution": "The crystal's structure or ground state is in some doubt; see the notes after the results.", "values": {"log_moment_slope_with_log_volume": 1.81, "hydrostatic_bulk_modulus_GPa": 134}, "structure": {"cell": {"a": 5.347, "c": 12.855}, "sites": [["Zr", "6c", 0, 0, 0.3765], ["Au", "3a", 0, 0, 0], ["Al", "9d", 0.5, 0, 0.5]], "relaxed_in": "r²SCAN", "starting_structure": "a calculated one from the Alexandria database"}, "ground_state": {"method": "r²SCAN", "program": "dft", "energy_above_hull_meV_per_atom": 0, "magnetic_order": "ferromagnetic", "kind_of_order_is_decided_in_this_method": false}, "notes_on_the_results": {"notes": ["With 2% less and more volume (steps of 0.02 in ln V), and the shape and atoms relaxed, in the same magnetic order, the pressure changes by +2.79 and −2.56 GPa, which is a bulk modulus of 134 GPa. Each 1% of volume changes a by 0.35% and c by 0.30%.", "The integral of the spin density's size, which is 0.15 μB per atom, changes by −3.52% when squeezed and by +3.73% when stretched, so d ln m/d ln V is 1.81. The net moment changes by −0.022 and +0.023 μB per formula unit.", "The remaining notes are on the crystal's structure and ground state.", "The magnetic order is undecided, since the lowest states are too close to rank with confidence. DFT often gives a metal weak moments that the real one lacks, so this one's may not be real."]}, "run_times": {"this_property": ["r²SCAN relaxation in a fixed cell, 5 runs (6 atoms, 1,024 k-points, spin-polarised): from 8 s (2 steps) to 13 s (3 steps) on 16 vCPUs (AMD EPYC), summing to 50 s."]}}